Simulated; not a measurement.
{"formula": "Ba2AgP2", "space_group": "C2/m", "property": "electric field gradients and quadrupole couplings", "method": {"name": "r²SCAN+rVV10", "program": "dft", "known_error": "In our tests on 74 crystals, 83 quadrupole couplings of various elements lay typically 10% from the measured ones, and within 25% four times in five, though small ones can be far off."}, "notes": ["The gradients are for atoms at rest. Vzz is the tensor's principal value of largest size. A coupling is the size of eQVzz/h, for the isotope's tabulated quadrupole moment Q (Stone, IAEA, INDC(NDS)-0833, 2021). A site's number counts its element's sites in the structure's order."], "caution": "The crystal's structure or ground state is in some doubt; see the notes after the results.", "structure": {"cell": {"a": 11.709, "b": 4.44, "c": 11.238, "beta": 109.41}, "sites": [["Ba", "4i", 0.0872, 0, 0.408], ["Ba", "4i", 0.2995, 0, 0.8516], ["Ag", "4i", 0.426, 0, 0.1748], ["P", "4i", 0.0401, 0, 0.9216], ["P", "4i", 0.3446, 0, 0.3568]], "relaxed_in": "r²SCAN+rVV10", "starting_structure": "a calculated one from the Alexandria database"}, "values": {"sites": {"Ba1": {"Vzz_1e21_V_per_m2": -8.28, "asymmetry": 0.4, "Vzz_axis": "at 67° to its shortest bond (to P)", "isotope": "137Ba", "quadrupole_coupling_size_MHz": 47.2, "highest_NQR_line_MHz": 24.2}, "Ba2": {"Vzz_1e21_V_per_m2": 8.52, "asymmetry": 0.26, "Vzz_axis": "at 80° to its shortest bond (to P)", "isotope": "137Ba", "quadrupole_coupling_size_MHz": 48.6, "highest_NQR_line_MHz": 24.6}, "Ag": {"Vzz_1e21_V_per_m2": 21.2, "asymmetry": 0.22}, "P1": {"Vzz_1e21_V_per_m2": 8.81, "asymmetry": 0.65}, "P2": {"Vzz_1e21_V_per_m2": 4.41, "asymmetry": 0.2}}}, "ground_state": {"method": "r²SCAN+rVV10", "program": "dft", "energy_above_hull_meV_per_atom": 50, "magnetic_order": "none"}, "notes_on_the_results": {"notes": ["The remaining notes are on the crystal's structure and ground state.", "In r²SCAN+rVV10, a gap as narrow as this crystal's is often half the real one, or less."]}, "run_times": {"this_property": ["r²SCAN+rVV10 single point with electric field gradients, 2 runs (10 atoms): 21 s (675 k-points) and 45 s (1,600 k-points) on 16 vCPUs (AMD EPYC)."]}}